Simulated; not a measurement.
{"formula": "C4H5NO2S2", "space_group": "P2_12_12_1", "property": "effective masses", "method": {"name": "r²SCAN+rVV10 without spin–orbit coupling or phonons, as the bare bands' conductivity masses, averaged over each edge's carriers at 300 K", "program": "The DFT code and BoltzTraP2 26.3.1", "known_error": "We have no test on crystals of molecules or on bands as narrow as its electrons', whose masses depend strongly on the functional, and whose real carriers often hop as small polarons."}, "notes": ["A carrier's mass is the harmonic mean over directions.", "The distance to the next band is the least at one k-point, among the states within 0.1 eV of the edge.", "Coordinates of k are in the reciprocal axes of the conventional cell.", "The remaining notes are on the crystal's structure and ground state.", "In a crystal of molecules, the gap in r²SCAN+rVV10 was typically 35 to 45% narrower than by G₀W₀ in our tests."], "values": {"electron_mass_mₑ": 8.1, "electron_masses_by_direction_mₑ": {"along b": 4.3, "along c": 10, "along a": 24}, "electron_density_of_states_mass_mₑ": 10, "effective_density_of_conduction_states_at_300_K_per_cm3": 8.3e+20, "conduction_bottom_at": "near k = (0.37, 0, 0)", "distance_to_the_next_conduction_band_eV": 0.0, "hole_mass_mₑ": 1.8, "hole_masses_by_direction_mₑ": {"along c": 1.1, "along b": 2.8, "along a": 2.9}, "hole_density_of_states_mass_mₑ": 1.9, "effective_density_of_valence_states_at_300_K_per_cm3": 6.5e+19, "valence_top_at": "Γ", "distance_to_the_next_valence_band_eV": 0.11}, "structure": {"cell": {"a": 4.928, "b": 7.615, "c": 15.862}, "sites": [["C", "4a", 0.0284, 0.1869, 0.1266], ["C", "4a", 0.0919, 0.1793, 0.2214], ["C", "4a", 0.1753, 0.0589, 0.6315], ["C", "4a", 0.1764, 0.3412, 0.0862], ["H", "4a", 0.0795, 0.6276, 0.243], ["H", "4a", 0.0857, -0.0016, 0.0295], ["H", "4a", 0.1493, 0.5875, 0.0734], ["H", "4a", 0.1894, 0.7026, 0.3837], ["H", "4a", 0.1475, 0.3063, 0.2477], ["O", "4a", 0.0357, 0.4884, 0.0932], ["O", "4a", 0.0998, 0.6702, 0.5547], ["N", "4a", 0.1252, 0.0235, 0.0912], ["S", "4a", 0.0104, 0.7257, 0.9054], ["S", "4a", 0.1216, 0.9705, 0.7316]], "relaxed_in": "r²SCAN+rVV10", "starting_structure": "a measured one from the Crystallography Open Database"}, "ground_state": {"method": "r²SCAN+rVV10", "program": "dft", "energy_above_hull_meV_per_atom": 174, "magnetic_order": "none"}, "notes_on_the_results": {"notes": ["The remaining notes are on the crystal's structure and ground state.", "Its volume ends 6% smaller than in the measured structure from which it began. The calculation leaves out thermal and zero-point expansion."]}, "run_times": {"this_property": ["r²SCAN+rVV10 single point with band energies, 7 runs (56 atoms, 24 k-points): from 7 s (bands at 2 k-points) to 97 s (bands at 320 k-points) on 16 vCPUs, summing to 5.7 min.", "BoltzTraP2, band interpolation and Boltzmann transport (56 atoms, 8 bands, 367 irreducible k-points): 9 s on 4 vCPUs (AMD EPYC).", "Together these used 91 vCPU-minutes."]}}